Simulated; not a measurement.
{"material": "Cu(001) on GaPO₄(01−12) (berlinite structure)", "family": "metal films on oxides and halides", "design": {"metal": "Cu(001)", "substrate": "GaPO4(01-12)"}, "interface": "Cu(001) on GaPO₄(01−12) (berlinite structure)", "metal_structure": "fcc", "model": "A clean film on a clean face, at 0 K. It is strained to a common cell with at least six of its atoms to a layer, and never to a smaller one or a multiple of that, even where the two lattices match, so it usually meets the face at many different sites. The work of adhesion is the work to part them, or twice the metal's surface energy if that is less. The contact angle follows from it by the Young–Dupré equation.", "method": "r²SCAN+rVV10 with PAW at 450 eV, in the DFT code. The learned potential PET-MAD searched for the face's reconstruction and the film's placing, and DFT relaxed the lowest that it found, with the ceramic's lower half held and the film's outer layers rigid. There is no dipole correction. Each material's crystal and surface energy, and an insulator's band edges, were calculated once beforehand, and aren't among this design's timed runs.", "check_against_measurements": {"summary": "The work of adhesion was compared with published wetting, mostly read at second hand (Harding 1970, Ogino 1973, Li 1992, Gladkikh 2015, and others). Nearly all is of liquid drops, whose works were divided by 0.78, the median ratio of the liquids' measured tensions to the calculated surface energies. On 46 pairs, changes were 0.73 J/m² off, against 0.84 for predicting none, but changes of substrate alone were no better than predicting none, and Fe, Co and Ni on silica came out about 1 J/m² too low. So the least change is supported only for a change of metal. A single contact angle, fitted to all pairs, does better, at 0.60. Pairs that reacted in the laboratory were left out, though some are allowed here, such as Ti on MgO. The angle was not scored, and the height and the barrier are unchecked. Three pairs that were found later, on Y₂O₃ and BaTiO₃, were missed by 0.4 to 0.6 J/m², and leave those figures nearly as they are. Only 16 of the listed crystals were compared, so the rest are unchecked, as are films of Sb, Bi and compounds.", "properties": {"work of adhesion": {"bar": "missed, with an error in a change of 0.73 J/m² where at most 0.45 was allowed, and 73% of signs right where 80% were needed", "least_change_taken_as_resolved": "0.8 J/m²"}}, "failed": {"a work of adhesion's change between two substrates": "an error in a change of 0.68 J/m², against a bar of 0.45 and 0.60 for predicting no change"}}, "caution": "Some of these results are doubtful; see the notes after them.", "work_of_adhesion_J_per_m2": 0.89, "work_to_part_J_per_m2": 0.89, "work_to_part_before_sides_relax_J_per_m2": 1.99, "work_to_part_by_PET_MAD_J_per_m2": 0.76, "given_back_as_sides_relax_J_per_m2": {"film": 0.04, "ceramic": 1.06}, "contact_angle_degrees": 124, "metal_surface_energy_J_per_m2": 2.02, "ceramic_surface_energy_mean_of_both_faces_J_per_m2": 1.03, "first_layer_above_highest_ceramic_atom_angstrom": 1.54, "first_layer_to_nearest_ceramic_atom": {"Cu–O": {"least_angstrom": 2.01, "mean_angstrom": 2.65, "film_atoms": 22, "film_atoms_near_the_least": 8, "near_means_within_angstrom": 0.35}, "Cu–Ga": {"least_angstrom": 2.43, "mean_angstrom": 3.59, "film_atoms": 22, "film_atoms_near_the_least": 4, "near_means_within_angstrom": 0.35}, "Cu–P": {"least_angstrom": 3.04, "mean_angstrom": 3.6, "film_atoms": 22, "film_atoms_near_the_least": 5, "near_means_within_angstrom": 0.35}}, "in_the_top_angstrom_of_a_cell_of_the_bare_face": "5 O", "area_angstrom2": 134.3, "film_principal_strains": [0.0006, -0.0379], "angle_as_laid_between_film_shortest_in_plane_bond_and_face_shortest_repeat_degrees": 0.0, "k_mesh": [5, 1, 1], "electron_barrier_with_HSE06_edges_eV": 1.55, "ceramic_HSE06_gap_on_its_mesh_eV": 6.73, "barrier_range_over_the_middle_atoms_eV": 1.4, "barrier_definition": "The bulk's HSE06 conduction edge, lined up on the electrostatic potential at the slab's middle atoms, less the slab's r²SCAN+rVV10 Fermi level. The range is the span of those atoms' line-ups. That span is between single sites of a thin, relaxed slab, and isn't the mean's error. In 173 test designs the innermost atoms alone moved the mean by at most about 0.25 eV.", "bulk_HSE06_and_r2SCAN_edges_seconds_on_16_CPUs": 39, "crystals": ["GaPO₄ is indexed in P3121, with a = 4.845 Å, c = 11.027 Å, as DFT relaxed it. It started from the Crystallography Open Database's entry 1518035, which PET-MAD relaxed first."], "structure_relaxed_by_PET_MAD": {"cell_angstrom": [[4.845, 0.0, 0.0], [0.0, 27.714, 0.0], [0.0, 0.0, 27.289]], "elements": ["O", "O", "O", "O", "O", "O", "O", "O", "Ga", "Ga", "P", "P", "O", "O", "O", "O", "Ga", "Ga", "P", "P", "O", "O", "O", "O", "P", "P", "Ga", "Ga", "O", "O", "O", "O", "O", "O", "O", "O", "O", "O", "O", "O", "O", "O", "O", "O", "Ga", "Ga", "P", "P", "O", "O", "O", "O", "Ga", "Ga", "P", "P", "O", "O", "O", "O", "P", "P", "Ga", "Ga", "O", "O", "O", "O", "O", "O", "O", "O", "O", "O", "O", "O", "O", "O", "O", "O", "Ga", "Ga", "P", "P", "O", "O", "O", "O", "Ga", "Ga", "P", "P", "O", "O", "O", "O", "P", "P", "Ga", "Ga", "O", "O", "O", "O", "O", "O", "O", "O", "Cu", "Cu", "Cu", "Cu", "Cu", "Cu", "Cu", "Cu", "Cu", "Cu", "Cu", "Cu", "Cu", "Cu", "Cu", "Cu", "Cu", "Cu", "Cu", "Cu", "Cu", "Cu", "Cu", "Cu", "Cu", "Cu", "Cu", "Cu", "Cu", "Cu", "Cu", "Cu", "Cu", "Cu", "Cu", "Cu", "Cu", "Cu", "Cu", "Cu", "Cu", "Cu", "Cu", "Cu", "Cu", "Cu", "Cu", "Cu", "Cu", "Cu", "Cu", "Cu", "Cu", "Cu", "Cu", "Cu", "Cu", "Cu", "Cu", "Cu", "Cu", "Cu", "Cu", "Cu", "Cu", "Cu", "Cu", "Cu", "Cu", "Cu", "Cu", "Cu", "Cu", "Cu", "Cu", "Cu", "Cu", "Cu", "Cu", "Cu", "Cu", "Cu", "Cu", "Cu", "Cu", "Cu", "Cu", "Cu"], "positions_angstrom": [[3.423, 12.635, 5.5], [3.423, 26.492, 5.5], [2.491, 5.379, 5.709], [2.491, 19.236, 5.709], [3.351, 7.735, 6.13], [3.351, 21.592, 6.13], [0.711, 1.066, 6.092], [0.711, 14.922, 6.092], [3.597, 4.092, 6.609], [3.597, 17.949, 6.609], [2.58, 11.627, 6.325], [2.58, 25.484, 6.325], [2.189, 10.275, 5.687], [2.189, 24.132, 5.687], [2.703, 2.506, 6.592], [2.703, 16.363, 6.592], [4.74, 13.369, 6.599], [4.74, 27.226, 6.599], [2.809, 6.449, 6.788], [2.809, 20.306, 6.788], [3.576, 11.097, 7.419], [3.576, 24.954, 7.419], [0.46, 3.511, 6.568], [0.46, 17.368, 6.568], [1.225, 2.236, 6.932], [1.225, 16.093, 6.932], [3.256, 9.304, 7.031], [3.256, 23.161, 7.031], [1.346, 12.3, 6.93], [1.346, 26.157, 6.93], [3.885, 5.675, 7.597], [3.885, 19.532, 7.597], [1.622, 6.862, 7.692], [1.622, 20.718, 7.692], [3.688, 13.845, 8.04], [3.688, 27.702, 8.04], [1.105, 1.915, 8.437], [1.105, 15.772, 8.437], [3.729, 8.66, 8.71], [3.729, 22.516, 8.71], [0.649, 10.251, 9.437], [0.649, 24.108, 9.437], [3.189, 3.619, 9.442], [3.189, 17.476, 9.442], [1.326, 6.473, 9.5], [1.326, 20.329, 9.5], [3.752, 13.405, 9.506], [3.752, 27.262, 9.506], [3.016, 12.082, 9.761], [3.016, 25.939, 9.761], [0.376, 4.962, 9.894], [0.376, 18.819, 9.894], [2.193, 2.157, 9.899], [2.193, 16.014, 9.899], [4.608, 9.086, 9.899], [4.608, 22.942, 9.899], [0.376, 13.209, 9.904], [0.376, 27.066, 9.904], [2.971, 6.068, 10.189], [2.964, 19.914, 10.221], [3.74, 4.77, 10.284], [3.747, 18.619, 10.296], [1.339, 11.696, 10.363], [1.337, 25.556, 10.343], [3.149, 0.691, 10.367], [3.15, 14.55, 10.365], [0.643, 7.904, 10.353], [0.647, 21.764, 10.34], [3.763, 9.481, 11.112], [3.711, 23.307, 11.1], [1.314, 2.601, 11.545], [1.367, 16.474, 11.556], [3.715, 4.292, 11.766], [3.743, 18.13, 11.777], [1.509, 11.196, 12.148], [1.445, 25.073, 12.125], [3.388, 12.64, 13.028], [3.111, 26.597, 13.241], [1.078, 6.009, 12.376], [1.144, 19.807, 12.436], [4.016, 8.869, 12.808], [3.772, 22.762, 12.839], [1.462, 1.912, 13.016], [1.561, 15.722, 12.99], [0.588, 0.69, 13.148], [0.722, 14.476, 13.057], [3.089, 7.31, 13.046], [2.894, 21.252, 13.462], [0.568, 4.292, 12.42], [0.577, 18.098, 12.472], [2.428, 11.49, 13.355], [2.198, 25.386, 13.43], [2.923, 1.685, 13.294], [3.027, 15.523, 13.26], [0.822, 8.32, 13.405], [0.657, 22.231, 13.144], [1.639, 7.012, 13.417], [1.387, 20.926, 13.484], [3.882, 0.295, 14.237], [4.003, 14.054, 14.11], [0.908, 3.156, 13.822], [0.96, 16.918, 13.848], [3.263, 10.221, 13.754], [3.098, 24.149, 13.837], [1.606, 11.803, 14.608], [1.183, 25.524, 14.577], [1.615, 6.314, 14.774], [0.926, 20.394, 14.835], [5.355, 41.822, 16.312], [5.338, 39.256, 16.255], [5.455, 36.742, 16.403], [5.317, 34.211, 16.375], [5.462, 31.64, 16.355], [5.333, 29.156, 16.353], [5.564, 26.746, 16.186], [5.633, 24.197, 16.224], [5.448, 21.721, 16.363], [5.487, 19.08, 16.355], [5.515, 44.312, 16.249], [7.836, 41.853, 16.355], [7.781, 39.342, 16.301], [7.89, 36.799, 16.374], [7.793, 34.248, 16.336], [7.9, 31.69, 16.434], [7.788, 29.18, 16.341], [8.006, 26.756, 16.374], [8.062, 24.135, 16.227], [7.884, 21.648, 16.417], [7.917, 19.1, 16.452], [7.937, 44.326, 16.382], [6.643, 43.055, 18.125], [6.61, 40.565, 18.14], [6.644, 38.048, 18.15], [6.644, 35.509, 18.171], [6.635, 32.965, 18.173], [6.642, 30.425, 18.145], [6.64, 27.918, 18.151], [6.763, 25.434, 18.107], [6.692, 22.952, 18.129], [6.67, 20.395, 18.188], [6.679, 17.846, 18.158], [4.241, 43.068, 18.188], [4.198, 40.517, 18.141], [4.223, 38.062, 18.125], [4.209, 35.49, 18.146], [4.217, 32.991, 18.152], [4.225, 30.448, 18.18], [4.244, 27.926, 18.208], [4.339, 25.427, 18.096], [4.286, 22.952, 18.118], [4.255, 20.401, 18.179], [4.291, 17.854, 18.147], [5.452, 41.804, 20.008], [5.452, 39.284, 20.008], [5.452, 36.765, 20.008], [5.452, 34.246, 20.008], [5.452, 31.726, 20.008], [5.452, 29.207, 20.008], [5.452, 26.687, 20.008], [5.452, 24.168, 20.008], [5.452, 21.648, 20.008], [5.452, 19.129, 20.008], [5.452, 44.323, 20.008], [7.875, 41.804, 20.008], [7.875, 39.284, 20.008], [7.875, 36.765, 20.008], [7.875, 34.246, 20.008], [7.875, 31.726, 20.008], [7.875, 29.207, 20.008], [7.875, 26.687, 20.008], [7.875, 24.168, 20.008], [7.875, 21.648, 20.008], [7.875, 19.129, 20.008], [7.875, 44.323, 20.008], [6.664, 43.064, 21.789], [6.664, 40.544, 21.789], [6.664, 38.025, 21.789], [6.664, 35.505, 21.789], [6.664, 32.986, 21.789], [6.664, 30.466, 21.789], [6.664, 27.947, 21.789], [6.664, 25.428, 21.789], [6.664, 22.908, 21.789], [6.664, 20.389, 21.789], [6.664, 17.869, 21.789], [4.241, 43.064, 21.789], [4.241, 40.544, 21.789], [4.241, 38.025, 21.789], [4.241, 35.505, 21.789], [4.241, 32.986, 21.789], [4.241, 30.466, 21.789], [4.241, 27.947, 21.789], [4.241, 25.428, 21.789], [4.241, 22.908, 21.789], [4.241, 20.389, 21.789], [4.241, 17.869, 21.789]]}, "structure_relaxed_by_DFT": {"cell_angstrom": [[4.845, 0.0, 0.0], [0.0, 27.714, 0.0], [0.0, 0.0, 27.289]], "elements": ["O", "O", "O", "O", "O", "O", "O", "O", "Ga", "Ga", "P", "P", "O", "O", "O", "O", "Ga", "Ga", "P", "P", "O", "O", "O", "O", "P", "P", "Ga", "Ga", "O", "O", "O", "O", "O", "O", "O", "O", "O", "O", "O", "O", "O", "O", "O", "O", "Ga", "Ga", "P", "P", "O", "O", "O", "O", "Ga", "Ga", "P", "P", "O", "O", "O", "O", "P", "P", "Ga", "Ga", "O", "O", "O", "O", "O", "O", "O", "O", "O", "O", "O", "O", "O", "O", "O", "O", "Ga", "Ga", "P", "P", "O", "O", "O", "O", "Ga", "Ga", "P", "P", "O", "O", "O", "O", "P", "P", "Ga", "Ga", "O", "O", "O", "O", "O", "O", "O", "O", "Cu", "Cu", "Cu", "Cu", "Cu", "Cu", "Cu", "Cu", "Cu", "Cu", "Cu", "Cu", "Cu", "Cu", "Cu", "Cu", "Cu", "Cu", "Cu", "Cu", "Cu", "Cu", "Cu", "Cu", "Cu", "Cu", "Cu", "Cu", "Cu", "Cu", "Cu", "Cu", "Cu", "Cu", "Cu", "Cu", "Cu", "Cu", "Cu", "Cu", "Cu", "Cu", "Cu", "Cu", "Cu", "Cu", "Cu", "Cu", "Cu", "Cu", "Cu", "Cu", "Cu", "Cu", "Cu", "Cu", "Cu", "Cu", "Cu", "Cu", "Cu", "Cu", "Cu", "Cu", "Cu", "Cu", "Cu", "Cu", "Cu", "Cu", "Cu", "Cu", "Cu", "Cu", "Cu", "Cu", "Cu", "Cu", "Cu", "Cu", "Cu", "Cu", "Cu", "Cu", "Cu", "Cu", "Cu", "Cu"], "positions_angstrom": [[3.423, 12.635, 5.5], [3.423, 26.492, 5.5], [2.491, 5.379, 5.709], [2.491, 19.236, 5.709], [3.351, 7.735, 6.13], [3.351, 21.592, 6.13], [0.711, 1.066, 6.092], [0.711, 14.922, 6.092], [3.597, 4.092, 6.609], [3.597, 17.949, 6.609], [2.58, 11.627, 6.325], [2.58, 25.484, 6.325], [2.189, 10.275, 5.687], [2.189, 24.132, 5.687], [2.703, 2.506, 6.592], [2.703, 16.363, 6.592], [4.74, 13.369, 6.599], [4.74, 27.226, 6.599], [2.809, 6.449, 6.788], [2.809, 20.306, 6.788], [3.576, 11.097, 7.419], [3.576, 24.954, 7.419], [0.46, 3.511, 6.568], [0.46, 17.368, 6.568], [1.225, 2.236, 6.932], [1.225, 16.093, 6.932], [3.256, 9.304, 7.031], [3.256, 23.161, 7.031], [1.346, 12.3, 6.93], [1.346, 26.157, 6.93], [3.885, 5.675, 7.597], [3.885, 19.532, 7.597], [1.622, 6.862, 7.692], [1.622, 20.718, 7.692], [3.688, 13.845, 8.04], [3.688, 27.702, 8.04], [1.105, 1.915, 8.437], [1.105, 15.772, 8.437], [3.729, 8.66, 8.71], [3.729, 22.516, 8.71], [0.649, 10.251, 9.437], [0.649, 24.108, 9.437], [3.189, 3.619, 9.442], [3.189, 17.476, 9.442], [1.326, 6.473, 9.5], [1.326, 20.329, 9.5], [3.752, 13.405, 9.506], [3.752, 27.262, 9.506], [3.016, 12.082, 9.761], [3.016, 25.939, 9.761], [0.376, 4.962, 9.894], [0.376, 18.819, 9.894], [2.193, 2.157, 9.899], [2.193, 16.014, 9.899], [4.608, 9.086, 9.899], [4.608, 22.942, 9.899], [0.376, 13.209, 9.904], [0.376, 27.066, 9.904], [2.975, 6.065, 10.16], [2.967, 19.912, 10.195], [3.746, 4.77, 10.296], [3.752, 18.618, 10.307], [1.336, 11.694, 10.386], [1.334, 25.553, 10.369], [3.151, 0.694, 10.344], [3.152, 14.553, 10.343], [0.663, 7.913, 10.32], [0.663, 21.77, 10.31], [3.758, 9.459, 11.103], [3.707, 23.294, 11.084], [1.284, 2.587, 11.5], [1.334, 16.465, 11.512], [3.715, 4.297, 11.769], [3.736, 18.132, 11.778], [1.468, 11.177, 12.135], [1.394, 25.042, 12.111], [3.363, 12.638, 12.943], [3.101, 26.578, 13.132], [1.072, 5.994, 12.307], [1.096, 19.802, 12.384], [4.0, 8.87, 12.83], [3.781, 22.764, 12.847], [1.443, 1.863, 12.969], [1.545, 15.684, 12.94], [0.564, 0.647, 13.086], [0.704, 14.441, 12.989], [3.078, 7.301, 12.963], [2.902, 21.219, 13.325], [0.555, 4.284, 12.475], [0.553, 18.094, 12.531], [2.408, 11.503, 13.333], [2.188, 25.382, 13.401], [2.906, 1.644, 13.216], [3.013, 15.491, 13.176], [0.825, 8.308, 13.327], [0.671, 22.235, 13.084], [1.634, 6.997, 13.363], [1.393, 20.924, 13.428], [3.854, 0.249, 14.231], [3.992, 14.026, 14.097], [0.895, 3.095, 13.799], [0.954, 16.864, 13.821], [3.244, 10.238, 13.721], [3.087, 24.149, 13.79], [1.587, 11.836, 14.565], [1.194, 25.546, 14.546], [1.606, 6.286, 14.702], [0.973, 20.404, 14.786], [5.372, 41.819, 16.27], [5.369, 39.244, 16.257], [5.453, 36.743, 16.398], [5.33, 34.218, 16.35], [5.458, 31.647, 16.357], [5.391, 29.175, 16.33], [5.55, 26.757, 16.172], [5.578, 24.204, 16.243], [5.476, 21.725, 16.351], [5.475, 19.07, 16.335], [5.512, 44.309, 16.276], [7.851, 41.858, 16.313], [7.81, 39.326, 16.315], [7.888, 36.787, 16.383], [7.801, 34.25, 16.318], [7.9, 31.69, 16.398], [7.835, 29.183, 16.312], [7.992, 26.752, 16.348], [8.012, 24.134, 16.285], [7.909, 21.652, 16.427], [7.911, 19.1, 16.422], [7.933, 44.34, 16.351], [6.656, 43.046, 18.097], [6.626, 40.569, 18.113], [6.653, 38.045, 18.137], [6.647, 35.499, 18.149], [6.641, 32.967, 18.145], [6.66, 30.429, 18.125], [6.662, 27.929, 18.13], [6.738, 25.451, 18.091], [6.694, 22.949, 18.123], [6.677, 20.388, 18.161], [6.682, 17.852, 18.145], [4.247, 43.064, 18.169], [4.215, 40.531, 18.119], [4.234, 38.063, 18.114], [4.217, 35.485, 18.131], [4.219, 32.989, 18.13], [4.237, 30.444, 18.156], [4.267, 27.931, 18.18], [4.318, 25.438, 18.088], [4.295, 22.943, 18.114], [4.266, 20.388, 18.152], [4.284, 17.853, 18.128], [5.459, 41.803, 19.976], [5.459, 39.284, 19.976], [5.459, 36.764, 19.976], [5.459, 34.245, 19.976], [5.459, 31.725, 19.976], [5.459, 29.206, 19.976], [5.459, 26.686, 19.976], [5.459, 24.167, 19.976], [5.459, 21.648, 19.976], [5.459, 19.128, 19.976], [5.459, 44.322, 19.976], [7.882, 41.803, 19.976], [7.882, 39.284, 19.976], [7.882, 36.764, 19.976], [7.882, 34.245, 19.976], [7.882, 31.725, 19.976], [7.882, 29.206, 19.976], [7.882, 26.686, 19.976], [7.882, 24.167, 19.976], [7.882, 21.648, 19.976], [7.882, 19.128, 19.976], [7.882, 44.322, 19.976], [6.67, 43.063, 21.756], [6.67, 40.543, 21.756], [6.67, 38.024, 21.756], [6.67, 35.504, 21.756], [6.67, 32.985, 21.756], [6.67, 30.466, 21.756], [6.67, 27.946, 21.756], [6.67, 25.427, 21.756], [6.67, 22.907, 21.756], [6.67, 20.388, 21.756], [6.67, 17.868, 21.756], [4.248, 43.063, 21.756], [4.248, 40.543, 21.756], [4.248, 38.024, 21.756], [4.248, 35.504, 21.756], [4.248, 32.985, 21.756], [4.248, 30.466, 21.756], [4.248, 27.946, 21.756], [4.248, 25.427, 21.756], [4.248, 22.907, 21.756], [4.248, 20.388, 21.756], [4.248, 17.868, 21.756]]}, "notes_on_the_results": {"warnings": ["The ceramic's top, from which the height is taken, is at its highest O, and 0.43 Å above the bare face's. Of the atoms in its outer 1 Å, 6 of 10 O have risen by 0.15 to 0.46 Å, 2 of 2 Ga have risen by 0.95 to 1.09 Å, 2 of 3 P have risen by 0.12 to 0.35 Å and 2 of 10 O have sunk by 0.15 to 0.51 Å. The rest have kept their heights within 0.1 Å.", "Relaxed from where they part, the two sides would give 1.00 J/m². The work to part is less, since a side lies lower when it's relaxed as it was first made."]}, "run_times": ["search of a film's placings with PET-MAD (196 atoms): 379 s on 16 vCPUs (AMD EPYC).", "r²SCAN+rVV10 relaxation of a slab, 6 runs (88 to 196 atoms): 100 to 2,550 s each on 16 vCPUs (AMD EPYC, Intel Xeon).", "r²SCAN+rVV10 levels of a slab (196 atoms): 570 s on 16 vCPUs (Intel Xeon)."]}